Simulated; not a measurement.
{"formula": "CuZn(OH)3Cl", "space_group": "P2_1/m", "property": "refractive index and optical absorption", "method": {"name": "r²SCAN+rVV10 by independent particles, moved to HSE06's gap, without excitons, local fields, phonons or spin–orbit coupling", "program": "dft", "known_error": "We have no test on magnets, and in our tests on 54 other crystals with direct gaps over 1.2 eV, it missed the refractive index measured below the gap by 3% on average."}, "notes": ["The onsets share the error of HSE06's gap. In our tests on nine magnetic oxides of copper, HSE06's gap was always wider than the measured one, by 1.4 eV on average.", "The remaining notes are on the crystal's structure and ground state.", "Without a U, the gap in r²SCAN+rVV10 of a compound with moments on an open d shell can be several times too narrow.", "r²SCAN+rVV10 can choose the wrong magnetic order, or give one to a crystal that really has none."], "caution": "Some of these results are doubtful; see the notes after them.", "values": {"refractive_index_at_long_wavelengths": 1.71, "electronic_permittivity": 2.94, "refractive_index_at_589_nm": 1.74, "refractive_index_at_589_nm_by_polarisation": {"at 35° from c": 1.72, "along b": 1.73, "at 37° from a": 1.76}, "birefringence_at_long_wavelengths": 0.04, "birefringence_at_589_nm": 0.046, "abbe_number": 43, "onset_of_direct_absorption_at_1_per_μm_eV": 4.46, "onset_above_band_gap_eV": 0.42, "onset_of_direct_absorption_at_10_per_μm_eV": 4.53, "direct_absorption_at_589_nm_per_μm": 0, "efficiency_of_an_ideal_solar_cell_0.5_μm_thick_by_direct_absorption_percent": 0.0}, "structure": {"cell": {"a": 5.465, "b": 6.329, "c": 5.662, "beta": 91.62}, "sites": [["Cu", "2a", 0, 0, 0], ["Zn", "2e", 0.4902, 0.25, 0.0259], ["O", "2e", 0.1372, 0.25, 0.8464], ["O", "4f", 0.3213, 0.5169, 0.1554], ["H", "2e", 0.0978, 0.25, 0.6783], ["H", "4f", 0.3095, 0.5477, 0.3228], ["Cl", "2e", 0.7996, 0.25, 0.3582]], "relaxed_in": "r²SCAN+rVV10", "starting_structure": "a calculated one from the Materials Project"}, "ground_state": {"method": "r²SCAN+rVV10", "program": "dft", "energy_above_hull_meV_per_atom": 1, "magnetic_order": "antiferromagnetic"}, "notes_on_the_results": {"notes": ["Every transition is moved up by 2.46 eV, which makes the least direct gap 4.08 eV, as in HSE06. The band gap in HSE06 is 4.04 eV, and without phonons nothing is absorbed between the two.", "The transition across r²SCAN+rVV10's least direct gap is forbidden or nearly so: its Kane energy 2|p|²/m is under 0.01 eV. No transition at that point up to 3.0 eV higher has a mean Kane energy of 1 eV.", "Direct absorption that is under 1 per μm, but can still matter in a thick piece, begins at the least direct gap of 4.08 eV.", "Some polarisation reaches 1 per μm at 4.37 eV, and at 4.49 eV all of them do, a spread of 0.12 eV. The first polarisation lies at 17° from c and the last along b, 90° apart. In between, the strongest absorption falls back to 1.3 per μm, at 4.46 eV.", "Up to 11 eV, the mean ε₂, smoothed, has peaks of 0.45 at 4.6 eV, 1.2 at 5.5 eV, 1.0 at 5.9 eV and 1.6 at 8.1 eV.", "The shift exceeds the gap that it corrects, so the strength of the absorption near the edge is uncertain. Where that absorption is strong, the index is uncertain too, even at long wavelengths. In a magnet one shift for all transitions is crude, and those within an ion's own shell, which colour many such crystals, are missing. Local fields would lower the index and the absorption most for light polarised perpendicular to its layers. In our tests on four layered semiconductors, that index less the one within the layers was 0.2 to 0.6 too high, so a large birefringence may be half the real one, and a small one many times too small or of the wrong sign."]}, "run_times": {"this_property": ["HSE06 single point with band energies (36 atoms, 16 k-points, bands at 4 k-points, spin-polarised): 48 s on 16 vCPUs (AMD EPYC).", "r²SCAN+rVV10 single point with independent-particle optics, 2 runs (36 atoms, 96 k-points, spin-polarised): 60 s (1 k-point for the optics, 48 empty bands) and 20 min (92 empty bands) on 16 vCPUs (AMD EPYC).", "Together these used 5.8 vCPU-hours."]}}